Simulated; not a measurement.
{"formula": "BaSnS2", "space_group": "P2_1/c", "property": "an insulator's quasiparticle gap, as photoemission measures it", "method": {"name": "a repeat of G₀W₀, starting from the crystal as relaxed in r²SCAN+rVV10", "program": "VASP 6.6.1", "settings": {"start": "r²SCAN"}, "as_run": ["G₀W₀ was repeated only on a coarser k-mesh and with the smaller bases, with no estimate of the repeat's own error. The corrections for finer meshes and for the largest basis are our DFT code's in both results, and are unchecked."], "by_quantity": ["band gap, least direct gap: G₀W₀ from r²SCAN"], "the_first_calculation_in_general": "One step of many-body perturbation theory corrects a starting functional's band edges for screened exchange and correlation. Excitons, phonons and spin–orbit coupling, which usually lower absorption edges, are left out. Started from r²SCAN it averaged 0.1 eV above 24 simple solids' measured gaps, and started from HSE06 0.3, scattering by 0.2. From r²SCAN, shallow filled d levels left gaps too narrow, by 1.4 eV in CuCl and 0.5 in ZnO, probably partly because our basis is incomplete. Our DFT code calculates the quasiparticle levels. Our own scripts extrapolate them in plane waves and k-points, interpolate the corrections onto the crystal's denser bands, and for heavy atoms may estimate spin–orbit coupling from its effect in r²SCAN."}, "caution": "Some of these results are doubtful; see the notes after them.", "values": {"band_gap_by_G₀W₀_from_r²SCAN_in_eV": 2.83, "least_direct_gap_by_G₀W₀_from_r²SCAN_in_eV": 2.97, "excess_of_the_least_direct_gap_over_the_band_gap_by_G₀W₀_from_r²SCAN_in_eV": 0.14}, "structure": {"cell": {"a": 6.102, "b": 12.155, "c": 6.262, "beta": 97.26}, "sites": [["Ba", "4e", 0.063, 0.1188, 0.2594], ["Sn", "4e", 0.4527, 0.6317, 0.6979], ["S", "4e", 0.1311, 0.125, 0.7669], ["S", "4e", 0.4221, 0.6605, 0.1061]], "relaxed_in": "r²SCAN+rVV10", "starting_structure": "a measured one from the Crystallography Open Database"}, "notes_on_the_results": {"notes": ["VASP repeated G₀W₀ from r²SCAN on the ground state's structure, with its own PAW files, on 2 k-points. A band edge lies off that mesh, so the two codes are taken to differ there as they do on it. VASP also repeated the runs that extrapolate the basis, up to a cutoff of 165 eV in the screening, on a coarse mesh. The corrections for finer meshes and higher cutoffs are our DFT code's.", "Band gap by G₀W₀: 2.83 eV with VASP's runs in place of those of our DFT code, against 2.80 from our DFT code alone. The least direct gap is 2.97 eV, against 2.95.", "G₀W₀ was repeated only on a coarser k-mesh and with the smaller bases, with no estimate of the repeat's own error. The corrections for finer meshes and for the largest basis are our DFT code's in both results, and are unchecked."]}, "run_times": {"this_calculation": ["VASP, G₀W₀@r²SCAN quasiparticle energies with their ground state, 2 runs (16 atoms, 2 k-points): 14 min (1,216 bands, 105 eV screening cutoff) and 33 min (1,136 bands, 100 eV screening cutoff) on 16 vCPUs.", "VASP, G₀W₀@r²SCAN quasiparticle energies with their ground state (16 atoms, 2 k-points, 2,280 bands, 165 eV screening cutoff): 28 min on 60 vCPUs (AMD EPYC).", "Together these used 41 vCPU-hours."]}}